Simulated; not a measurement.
{"material": "amorphous SiO₂/largely crystalline HfO₂ with an oxide layer of Ho", "family": "dipole layers between amorphous silica and largely crystalline hafnia", "design": {"dopant": "Ho", "codopant": null, "share": 50}, "added_cations_1e14_per_cm2": {"Ho": 7.26}, "method": "Learned potentials made this structure. NEP89 quenched the two films, and PET-MAD relaxed them, and then, with every mass set to 25 u, melted the middle of the stack at 5000 K, held it at 3200 K for 4.5 ps, cooled it to 1400 K in 9 ps and then to 100 K, and relaxed it. r²SCAN in our DFT code at 500 eV (PAW, Γ point, dipole correction) then relaxed it for up to 12 steps, towards 0.12 eV/Å. Atoms tagged 0 stayed where the potentials put them, and those tagged 2 moved as one body. The undoped stacks' and crystalline oxides' values were calculated beforehand in our DFT code, with the same PAW files. A threshold shift is the vacuum step of a blank, which is the same stack with a layer of HfO₂, less this stack's. The learned potential is poor for open 4f shells, so it melted Y in place of Ho, and only the DFT relaxation tells the two apart. There Ho is trivalent, with its 4f electrons held in the core, so their levels are left out of the gap.", "check_against_measurements": "This method missed its check: for six elements, differences between mean shifts were 0.32 V off, where 0.25 was allowed and predicting no change gives 0.44. That supports a large change's direction, and not its size. The other quantities are unchecked. No measured shift was compared for Ho.", "limits": "There is no silicon channel, gate metal or fixed charge, and the layer was put at the interface by hand. The potentials have no explicit long-range electrostatics. PET-MAD's energies favour large dipoles more than r²SCAN's do, so it probably exaggerates differences between layers. The slab's free faces can set its gap. The melt's height is fixed by an assumed volume for each oxide, which the added thickness mostly repeats.", "note": "This is one small glass. Its step scatters from glass to glass by 0.6 to 1.2 V, depending on the layer, so only the mean of many is a prediction. A state's shares are as our DFT code divides it among the atoms, and another division would give other shares.", "caution": "Some of these results are doubtful; see the notes after them.", "zero_of_the_shifts": "The blank only adds HfO₂ to HfO₂, which should shift nothing, yet its vacuum step lies 0.26 ± 0.05 V from that of the stack with no layer, for an unknown cause. So the zero of these shifts is unsure by about that much, and those from the blank were mostly more negative than the measured ones.", "threshold_shift_of_all_cells_V": {"mean": -0.288, "standard_error": 0.065, "cells": 128, "mean_from_the_stack_with_no_layer": -0.023}, "r2SCAN": {"vacuum_step_hafnia_less_silica_eV": -1.44, "slab_gap_eV": 4.226, "highest_filled_state_shares": {"O": 0.95, "Si": 0.0, "Hf": 0.03, "Ho": 0.02}, "lowest_empty_state_shares": {"O": 0.41, "Si": 0.0, "Hf": 0.51, "Ho": 0.08}, "threshold_shift_V": 0.145, "largest_force_left_eV_per_angstrom": 0.063, "dopants": {"Ho": {"effective_coordination_number": 5.2, "oxygen_bond_angstrom": 2.258, "share_of_its_oxygens_on_Si": 0.35, "share_of_its_oxygens_on_Hf": 0.71}}, "Si_O_Si_bridges": 42, "oxygens_on_one_Si": 12, "O_O_bonds": 0}, "structure_from_the_learned_potentials": {"cell_angstrom": [10.5, 10.5, 29.0], "elements": "O O Si O O O O Si O O O Si O O O Si O Si Si O O O O O O O Si O Si Si O O O Si O O Si O Si O Si O O O O Si O O Si O Si O O O O Si O O Si O O Si Si O O Si Si O Si Si O O O O Hf O O O O O O O O O Hf Hf O Hf Hf O O Hf O Hf O O O Hf O Hf Hf O O O O O O Hf Hf O O O Hf Hf O O Hf O Hf O O Hf O O O Hf O O O O Hf Hf O Hf O O O Hf O O O O Hf Hf O O Ho Ho O O O Ho O Ho O Ho O Ho O Ho O O O Ho", "tags": "10001001100001100100101100100110101011111001100111110011100001001111001122121112221222121112211211212121222122111212121122221221111222112111212111111111111111111111", "positions_angstrom": [[6.275, 9.025, 9.9], [10.329, 9.98, 5.452], [3.38, 1.358, 6.155], [6.757, 5.049, 8.348], [0.896, 9.22, 9.781], [6.169, 8.656, 5.651], [4.841, 9.188, 7.834], [5.797, 9.398, 14.435], [5.856, 2.495, 12.546], [3.032, 5.545, 5.226], [8.821, 7.913, 5.527], [7.364, 7.682, 6.195], [7.902, 3.769, 6.379], [8.157, 7.233, 10.307], [2.918, 2.361, 10.252], [0.332, 0.782, 6.27], [10.494, 8.426, 7.56], [4.082, 2.094, 9.178], [10.331, 9.633, 8.649], [9.469, 2.91, 8.376], [9.106, 4.734, 10.344], [4.723, 3.605, 8.976], [6.482, 5.219, 10.802], [5.012, 0.821, 9.62], [10.488, 4.592, 6.671], [1.016, 7.548, 5.261], [10.148, 3.673, 9.681], [3.54, 8.05, 5.889], [9.413, 3.357, 6.815], [8.019, 5.785, 10.991], [4.997, 8.001, 14.366], [0.295, 0.471, 7.873], [0.328, 2.602, 10.729], [10.304, 8.426, 5.93], [8.456, 4.089, 14.925], [1.853, 0.997, 5.834], [2.032, 9.338, 10.928], [8.474, 3.217, 12.532], [8.31, 10.329, 13.01], [0.051, 4.59, 13.603], [1.762, 1.979, 11.3], [9.912, 2.078, 5.948], [6.963, 6.157, 5.891], [7.007, 2.835, 10.201], [0.874, 4.609, 9.145], [3.625, 4.202, 5.992], [1.872, 6.428, 7.392], [1.833, 8.332, 12.175], [7.663, 8.419, 9.301], [3.532, 9.245, 10.217], [6.193, 4.133, 9.59], [1.756, 0.369, 11.498], [3.558, 1.579, 7.762], [3.666, 2.724, 5.303], [7.989, 0.926, 11.848], [4.874, 9.694, 9.394], [6.843, 9.675, 13.252], [4.324, 0.111, 5.688], [2.386, 6.914, 5.908], [5.187, 4.408, 6.36], [7.48, 7.823, 7.794], [7.149, 4.18, 15.94], [4.714, 9.126, 6.232], [2.556, 3.998, 7.216], [7.154, 5.791, 16.107], [8.946, 4.503, 13.389], [7.25, 2.367, 11.777], [2.071, 2.54, 12.798], [6.7, 4.818, 6.737], [1.29, 4.928, 7.628], [9.661, 8.318, 15.77], [8.805, 9.588, 9.209], [6.234, 5.868, 23.709], [0.984, 8.622, 21.949], [0.06, 2.586, 17.952], [0.976, 5.894, 21.758], [4.062, 8.519, 17.208], [1.478, 0.33, 14.698], [7.005, 3.641, 17.505], [4.488, 8.624, 21.937], [4.487, 0.648, 21.752], [6.235, 0.618, 23.705], [1.458, 4.093, 18.302], [2.732, 5.869, 23.703], [9.737, 9.742, 22.246], [7.983, 1.904, 23.342], [4.256, 3.467, 18.311], [7.983, 7.153, 23.339], [4.337, 8.932, 19.165], [3.07, 7.125, 19.304], [9.976, 0.515, 17.63], [4.484, 1.906, 23.336], [4.483, 3.372, 21.947], [4.474, 5.465, 19.313], [6.218, 4.664, 20.069], [9.734, 8.306, 23.774], [2.872, 4.591, 20.22], [7.776, 0.616, 19.292], [6.232, 8.309, 23.761], [5.591, 2.05, 17.371], [4.484, 7.158, 23.331], [5.713, 7.253, 19.071], [6.232, 3.059, 23.77], [6.152, 1.827, 19.415], [0.98, 3.369, 21.946], [9.731, 5.864, 23.709], [7.99, 8.618, 21.949], [7.579, 7.838, 19.673], [9.729, 4.488, 22.239], [9.731, 3.057, 23.767], [1.016, 2.731, 16.161], [9.879, 4.636, 20.164], [8.069, 4.188, 19.222], [2.731, 4.49, 22.239], [8.928, 2.282, 19.33], [2.738, 8.308, 23.76], [0.846, 10.225, 19.198], [9.738, 0.616, 23.718], [2.779, 3.915, 16.694], [1.651, 9.27, 17.661], [2.732, 3.058, 23.766], [2.737, 9.741, 22.235], [7.99, 0.643, 21.761], [4.485, 5.893, 21.754], [8.057, 9.014, 18.217], [0.982, 1.905, 23.338], [2.739, 0.617, 23.703], [9.579, 9.784, 20.129], [4.789, 0.17, 14.691], [6.269, 9.572, 20.081], [8.598, 9.913, 16.368], [6.234, 4.49, 22.241], [7.981, 3.365, 21.946], [0.981, 7.155, 23.338], [4.348, 0.402, 18.212], [2.776, 9.882, 20.124], [7.982, 5.893, 21.757], [1.096, 5.53, 19.664], [2.14, 7.852, 15.197], [3.708, 2.08, 16.224], [0.98, 0.646, 21.757], [1.553, 1.565, 19.027], [6.241, 9.741, 22.235], [2.228, 7.312, 17.167], [8.272, 6.253, 18.748], [0.536, 6.885, 18.337], [1.897, 5.824, 14.119], [9.488, 6.266, 16.819], [6.758, 9.118, 15.78], [3.858, 5.773, 17.226], [9.465, 9.338, 12.589], [3.746, 1.785, 19.861], [1.322, 5.631, 16.159], [0.616, 9.036, 13.928], [7.26, 0.855, 17.296], [5.541, 7.206, 16.239], [8.907, 0.481, 14.497], [0.358, 2.101, 14.241], [3.261, 4.336, 14.724], [4.331, 2.415, 14.002], [5.941, 3.22, 15.432], [9.4, 4.197, 17.57], [8.357, 5.816, 12.614], [3.06, 10.394, 16.188]]}, "structure_after_r2SCAN": {"cell_angstrom": [10.5, 10.5, 29.0], "elements": "O O Si O O O O Si O O O Si O O O Si O Si Si O O O O O O O Si O Si Si O O O Si O O Si O Si O Si O O O O Si O O Si O Si O O O O Si O O Si O O Si Si O O Si Si O Si Si O O O O Hf O O O O O O O O O Hf Hf O Hf Hf O O Hf O Hf O O O Hf O Hf Hf O O O O O O Hf Hf O O O Hf Hf O O Hf O Hf O O Hf O O O Hf O O O O Hf Hf O Hf O O O Hf O O O O Hf Hf O O Ho Ho O O O Ho O Ho O Ho O Ho O Ho O O O Ho", "tags": "10001001100001100100101100100110101011111001100111110011100001001111001122121112221222121112211211212121222122111212121122221221111222112111212111111111111111111111", "positions_angstrom": [[6.264, 9.046, 9.891], [10.329, 9.98, 5.452], [3.38, 1.358, 6.155], [6.757, 5.049, 8.348], [0.892, 9.209, 9.764], [6.169, 8.656, 5.651], [4.841, 9.188, 7.834], [5.512, 9.809, 14.111], [5.791, 2.627, 12.328], [3.032, 5.545, 5.226], [8.821, 7.913, 5.527], [7.364, 7.682, 6.195], [7.902, 3.769, 6.379], [8.168, 7.282, 10.21], [2.863, 2.33, 10.181], [0.332, 0.782, 6.27], [10.494, 8.426, 7.56], [4.084, 2.095, 9.166], [10.331, 9.633, 8.649], [9.469, 2.91, 8.376], [9.067, 4.792, 10.303], [4.723, 3.605, 8.976], [6.401, 5.285, 10.745], [5.003, 0.827, 9.626], [10.488, 4.592, 6.671], [1.016, 7.548, 5.261], [10.106, 3.706, 9.666], [3.54, 8.05, 5.889], [9.413, 3.357, 6.815], [7.944, 5.858, 10.876], [4.707, 8.417, 14.046], [0.295, 0.471, 7.873], [0.254, 2.604, 10.711], [10.304, 8.426, 5.93], [8.29, 4.424, 14.747], [1.853, 0.997, 5.834], [2.001, 9.332, 10.925], [8.415, 3.327, 12.474], [8.118, 10.459, 12.715], [-0.063, 4.83, 13.322], [1.704, 1.978, 11.223], [9.912, 2.078, 5.948], [6.963, 6.157, 5.891], [7.055, 2.925, 10.067], [0.862, 4.618, 9.148], [3.625, 4.202, 5.992], [1.872, 6.428, 7.392], [1.687, 8.306, 12.137], [7.653, 8.482, 9.263], [3.514, 9.259, 10.242], [6.159, 4.173, 9.559], [1.678, 0.366, 11.497], [3.558, 1.579, 7.762], [3.666, 2.724, 5.303], [7.991, 1.074, 11.551], [4.858, 9.702, 9.396], [6.571, 10.017, 12.922], [4.324, 0.111, 5.688], [2.386, 6.914, 5.908], [5.187, 4.408, 6.36], [7.48, 7.823, 7.794], [6.885, 4.642, 15.594], [4.714, 9.126, 6.232], [2.556, 3.998, 7.216], [6.879, 6.256, 15.637], [8.833, 4.714, 13.226], [7.218, 2.483, 11.642], [2.006, 2.652, 12.66], [6.7, 4.818, 6.737], [1.29, 4.928, 7.628], [9.408, 8.762, 15.491], [8.793, 9.644, 9.166], [5.854, 6.441, 23.287], [0.604, 9.195, 21.527], [-0.271, 3.107, 17.56], [0.595, 6.467, 21.336], [3.754, 9.015, 16.817], [1.134, 0.699, 14.48], [6.636, 4.173, 17.16], [4.108, 9.197, 21.515], [4.106, 1.222, 21.33], [5.854, 1.191, 23.283], [1.106, 4.638, 17.865], [2.351, 6.442, 23.281], [9.356, 10.315, 21.824], [7.602, 2.478, 22.92], [3.887, 3.956, 17.888], [7.602, 7.727, 22.917], [3.976, 9.454, 18.76], [2.706, 7.63, 18.904], [9.645, 1.02, 17.244], [4.104, 2.48, 22.914], [4.102, 3.945, 21.525], [4.098, 5.966, 18.887], [5.838, 5.205, 19.667], [9.353, 8.88, 23.352], [2.507, 5.103, 19.803], [7.444, 1.124, 18.903], [5.851, 8.882, 23.339], [5.272, 2.545, 16.977], [4.103, 7.732, 22.909], [5.343, 7.762, 18.62], [5.851, 3.632, 23.348], [5.806, 2.344, 19.014], [0.599, 3.943, 21.524], [9.351, 6.438, 23.287], [7.61, 9.192, 21.527], [7.19, 8.303, 19.283], [9.349, 5.062, 21.817], [9.35, 3.63, 23.345], [0.7, 3.196, 15.781], [9.51, 5.186, 19.759], [7.703, 4.684, 18.856], [2.35, 5.063, 21.817], [8.579, 2.791, 18.938], [2.357, 8.881, 23.338], [0.511, 10.763, 18.782], [9.357, 1.189, 23.296], [2.433, 4.403, 16.242], [1.361, 9.774, 17.299], [2.351, 3.631, 23.344], [2.356, 10.314, 21.813], [7.609, 1.216, 21.339], [4.105, 6.467, 21.332], [7.73, 9.506, 17.874], [0.602, 2.478, 22.916], [2.358, 1.19, 23.281], [9.238, 10.369, 19.727], [4.528, 0.602, 14.347], [5.891, 10.08, 19.667], [8.299, 10.348, 16.044], [5.854, 5.063, 21.819], [7.6, 3.938, 21.524], [0.6, 7.729, 22.916], [3.997, 0.922, 17.811], [2.426, 10.435, 19.716], [7.601, 6.466, 21.335], [0.736, 6.043, 19.245], [1.903, 8.349, 14.861], [3.415, 2.558, 15.786], [0.599, 1.22, 21.335], [1.228, 2.102, 18.625], [5.86, 10.314, 21.814], [1.895, 7.801, 16.785], [7.88, 6.757, 18.314], [0.176, 7.381, 17.921], [1.676, 6.363, 13.674], [9.185, 6.71, 16.422], [6.464, 9.541, 15.461], [3.516, 6.275, 16.823], [9.175, 9.338, 12.372], [3.395, 2.315, 19.429], [0.984, 6.145, 15.708], [0.319, 9.409, 13.753], [6.943, 1.353, 16.898], [5.228, 7.639, 15.914], [8.729, 0.708, 14.131], [0.116, 2.445, 13.896], [3.007, 4.841, 14.312], [4.132, 2.849, 13.662], [5.702, 3.678, 15.046], [9.046, 4.692, 17.227], [8.181, 5.986, 12.488], [2.8, 10.858, 15.822]]}, "notes_on_the_results": {"known_limit": "Where our DFT code holds a lanthanide's 4f shell in the core, it uses pslibrary's PAW files with an added f projector. That projector was set by agreement with VASP, so a repeat in VASP isn't wholly independent. "}, "run_times": ["melt and quench of 2 cells with the learned potential PET-MAD, 64 runs (164 atoms): 2,412 to 5,199 s each on 4 vCPUs (AMD EPYC, Intel Xeon).", "r²SCAN relaxation in our DFT code, 128 runs (164 atoms): 117 to 1,041 s each on 16 vCPUs (AMD EPYC, Intel Xeon).", "HSE06 single point in our DFT code, 4 runs (164 atoms): 493 to 879 s each on 16 vCPUs (AMD EPYC, Intel Xeon)."]}